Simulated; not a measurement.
{"material": "Fm-3m HfB₁₂(110) on Pnma FeB(110)", "family": "joints between two conductors", "design": {"substrate": "FeB", "film": "HfB12", "fit": 1}, "method": "One abrupt interface between two stoichiometric slabs in vacuum, at 0 K, with the film strained to the substrate. Indices are on the axes of each space group's standard setting. Each crystal was relaxed beforehand in r²SCAN+rVV10 in VASP. The learned potential PET-MAD ranked its faces and endings, and with D3 chose the arrangement, and but for magnetic metals and some other magnets set the film's thinning and inner displacements and each slab's far face, which DFT holds as they are. r²SCAN+rVV10 in our DFT code (PAW, 480 eV, dipole correction) relaxed up to 6 Å on each side of the interface, and the same atoms of each slab alone, for up to three pairs of endings. The values are those of the pair with the highest work of separation less the cost of its two cuts, which is the potential's less what the bare slabs gain in DFT.", "check_against_measurements": {"summary": "The works were compared with published values for 30 pairs. The 6 pairs of solid elements, whose values rest on estimated surface energies, were 0.27 J/m² off (root mean square), but the 24 of a metal on a carbide, nitride or boride, mostly measured as liquid drops and then raised by 28% (the median by which the solid metals' calculated surface energies exceed their liquids' measured surface tensions), were 1.3 J/m² too high on average, and their differences hardly beat predicting none (1.15 against 1.26 J/m²). The work functions of 41 faces, nearly all of elements, were 0.31 eV off, and 0.11 eV too low on average. Works between other compounds, and the distance, are unchecked. About a fifth of the library was added after this comparison: most of its magnets, ordered alloys and semimetals, every crystal of over 24 atoms, and those with Pr, Nd or a noble gas.", "properties": {"work of separation": {"bar": "missed, with an error in a change of 1.18 J/m², against a bar of 0.45 and 1.44 for predicting no change", "least_change_taken_as_resolved": "1.45 J/m²"}, "contact potential": {"bar": "missed, with an error in a change of 0.41 eV, against a bar of 0.30 and 0.82 for predicting no change", "least_change_taken_as_resolved": "0.45 eV"}}}, "warnings": ["r²SCAN often makes a magnetic metal's moments too large, as it may FeB's.", "Nothing tests how far the two crystals would react in time, or whether this interface could be grown. Other faces, endings or oxygen contents can give very different values."], "caution": "Some of these results are doubtful; see the notes after them.", "substrate": {"formula": "FeB", "space_group": "Pnma", "lattice_lengths_A": [5.477, 2.916, 4.067], "face": "(110)", "cells_in_the_ending": 1, "outer_planes_before_relaxing": "B, Fe at 0.4 Å, Fe at 0.7 Å, B₂ at 1.2 Å (the cut goes through a plane of B₂, and leaves it partly filled, with B)", "on_the_relaxed_bare_face": "each element's outermost atom lies at a depth of 0.0 Å for B and 0.3 Å for Fe", "bare_work_function_eV": 4.97}, "film": {"formula": "HfB12", "space_group": "Fm-3m", "lattice_lengths_A": [7.364, 7.364, 7.364], "face": "(110)", "cells_in_the_ending": 1, "outer_planes_before_relaxing": "HfB₂, B₅ at 0.9 Å, B₅ at 1.7 Å, HfB₂ at 2.6 Å", "on_the_relaxed_bare_face": "each element's outermost atom lies at a depth of 0.0 Å for B and 0.2 Å for Hf", "note": "The lattice lengths are the unstrained crystal's, and the bare levels the strained film's.", "bare_work_function_eV": 4.18}, "fit": "2 cells of HfB₁₂(110) on 3 of FeB(110), with [001] along [1-11], in 75.7 Å² and 212 atoms; the film is strained by +3.2% and −4.3% in the plane and +0.2% along its normal", "values": {"work_of_separation_J_per_m2": 3.88, "shortest_distance_across_A": 1.77, "contact_potential_eV": -0.79}, "standard_errors": {"work_of_separation_J_per_m2": 0.14, "contact_potential_eV": 0.55, "shortest_distance_across_A": 0.05}, "definitions": {"work_of_separation_J_per_m2": "The energy to part the interface into two relaxed slabs, with the film still strained.", "shortest_distance_across_A": "The shortest distance between an atom of the substrate and one of the film.", "contact_potential_eV": "The film's work function less the substrate's, on the bare faces that join.", "standard_errors": "Rough allowances for tied endings, a field in a slab, charge in r²SCAN's bands or a semimetal's gap on the k-mesh. They aren't statistical, and leave out the method's own error."}, "search": ["the learned potential PET-MAD, with D3's dispersion, relaxed 48 placings of 6 pairs of endings, and has a work of separation of 5.12 J/m² for this one", "FeB ends, before relaxing and in one cell of its face, in B, Fe at 0.4 Å, Fe at 0.7 Å, B₂ at 1.2 Å (the cut goes through a plane of B₂, and leaves it partly filled, with B)", "HfB₁₂ ends, before relaxing and in one cell of its face, in HfB₂, B₅ at 0.9 Å, B₅ at 1.7 Å, HfB₂ at 2.6 Å", "the potential has no spin, and was given Cr in place of Fe", "in the search, magnetic FeB kept its bulk's structure throughout"], "other_endings": ["in the same DFT with FeB ending in Fe, B₂ at 0.5 Å, Fe at 0.9 Å, Fe at 1.3 Å and HfB₁₂ ending in B₅, B₅ at 0.9 Å, HfB₂ at 1.8 Å, B₅ at 2.6 Å, which ranks 0.09 J/m² behind: contact potential +0.31 eV and work of separation 3.60 J/m², with a bare work function of 4.84 eV for FeB, a bare work function of 5.15 eV for HfB₁₂ and B–B nearest across (its joined cell's furthest atom, of B, moved 0.61 Å)", "in the same DFT with HfB₁₂ ending in B₅, HfB₂ at 0.9 Å, B₅ at 1.8 Å, B₅ at 2.6 Å, which ranks 0.30 J/m² behind: contact potential +0.57 eV and work of separation 3.90 J/m², with a bare work function of 5.54 eV for HfB₁₂ and B–B nearest across (its joined cell's furthest atom, of B, moved 0.73 Å; less sure, for a rearranged bare slab and moments that reversed or collapsed)", "another pair of endings ties with the first, in this ranking or in the potential's alone, so its values could have come first"], "bonding": "shortest distance across 1.77 Å (B–B, the film's atom first); contacts within 1.17 times their covalent radii and 0.7 Å of both atoms' shortest: B–B 10.6 per nm² at 1.77–1.95 Å, B–Fe 19.8 per nm² at 2.01–2.48 Å, Hf–B 4.0 per nm² at 2.32–2.77 Å, Hf–Fe 5.3 per nm² at 2.47–2.93 Å", "magnetism": ["bulk FeB is ferromagnetic, with 2.2 µB on Fe and 2.0 µB for each formula unit, which came lowest from 10 collinear starts in VASP's r²SCAN before it was relaxed, by 5 meV for each magnetic atom; longer and non-collinear orders weren't tried, and the real crystal's may differ", "in our DFT code's spheres, which differ from VASP's, its magnetic atoms nearest the interface have 0.6 to 2.1 µB on Fe, against 2.2 to 2.4 µB on Fe at the bare face; inside the slab they have 2.1 µB on Fe", "with spins started as in the bulk, the joined cell has 110.0 µB, and its parts 113.0"], "moments_of_the_structures_atoms_bohr_magnetons": [-0.16, 2.56, 2.58, -0.07, -0.11, 2.17, 2.15, -0.07, -0.07, 2.09, 2.11, -0.06, -0.05, 2.12, 2.12, -0.05, -0.05, 2.12, 2.11, -0.05, -0.05, 2.14, 2.1, -0.06, -0.06, 2.09, 2.09, -0.05, -0.06, 2.26, 1.97, -0.12, -0.08, 2.07, 2.08, -0.04, -0.16, 2.55, 2.58, -0.07, -0.11, 2.15, 2.16, -0.07, -0.07, 2.09, 2.11, -0.06, -0.06, 2.11, 2.13, -0.05, -0.05, 2.1, 2.08, -0.05, -0.05, 2.06, 2.09, -0.06, -0.07, 2.15, 2.1, -0.06, -0.05, 2.0, 2.33, -0.08, -0.04, 1.94, 1.43, -0.05, -0.16, 2.56, 2.58, -0.07, -0.11, 2.16, 2.15, -0.06, -0.07, 2.11, 2.13, -0.06, -0.06, 2.11, 2.11, -0.05, -0.05, 2.09, 2.11, -0.05, -0.05, 2.13, 2.07, -0.06, -0.05, 2.15, 2.09, -0.06, -0.06, 2.09, 2.07, -0.1, -0.02, 2.1, 0.65, -0.05, -0.11, -0.0, 0.0, -0.02, -0.0, 0.0, -0.0, 0.01, 0.0, 0.0, 0.0, 0.0, -0.0, -0.0, -0.01, -0.0, -0.0, -0.0, 0.0, 0.0, 0.0, -0.0, 0.0, -0.0, -0.0, 0.0, -0.0, -0.0, 0.0, -0.0, 0.0, -0.0, 0.0, -0.0, 0.0, -0.0, -0.0, -0.0, 0.0, 0.01, 0.0, 0.0, 0.0, -0.0, -0.01, -0.01, -0.0, 0.0, 0.0, -0.02, 0.0, -0.01, 0.13, 0.0, -0.01, 0.0, 0.0, -0.0, 0.0, -0.01, -0.0, -0.01, 0.01, -0.0, 0.0, 0.0, 0.01, 0.01, 0.01, 0.0, -0.0, -0.0, 0.0, 0.0, -0.0, 0.01, 0.0, 0.0, 0.0, 0.0, -0.0, -0.0, -0.0, -0.0, 0.0, -0.0, -0.0, -0.0, 0.0, -0.0, 0.0, -0.01, -0.0, 0.0, -0.0, 0.0, -0.0, -0.0, -0.0, 0.02, -0.03, -0.02, -0.01, -0.0], "structure": {"cell_A": [[4.067, 6.205, 0.0], [-8.135, 6.205, 0.0], [0.0, 0.0, 35.84]], "symbols": "B Fe Fe B B Fe Fe B B Fe Fe B B Fe Fe B B Fe Fe B B Fe Fe B B Fe Fe B B Fe Fe B B Fe Fe B B Fe Fe B B Fe Fe B B Fe Fe B B Fe Fe B B Fe Fe B B Fe Fe B B Fe Fe B B Fe Fe B B Fe Fe B B Fe Fe B B Fe Fe B B Fe Fe B B Fe Fe B B Fe Fe B B Fe Fe B B Fe Fe B B Fe Fe B B Fe Fe B B B B B B B B B B B Hf B B B B B B B B B B B B Hf B B B B B B B B B B B B Hf B B B B B B B B B B B B Hf B B B B B B B B B B B B Hf B B B B B B B B B B B B Hf B B B B B B B B B B B B Hf B B B B B B B B B B B B Hf B B", "substrate_atoms": 108, "positions_from_the_learned_potential_A": [[-3.6, 9.52, 7.1], [-1.55, 8.82, 7.46], [-6.58, 5.03, 7.83], [-4.53, 4.34, 8.2], [-2.5, 7.1, 8.38], [-0.48, 6.41, 8.75], [-3.58, 8.82, 9.12], [-1.57, 8.13, 9.49], [-3.6, 10.89, 9.67], [-1.55, 10.19, 10.04], [-2.52, 6.4, 10.4], [-4.53, 5.71, 10.77], [-2.5, 8.47, 10.96], [-0.48, 7.78, 11.32], [-3.58, 10.19, 11.69], [-1.57, 9.5, 12.06], [-7.67, 6.05, 12.24], [-5.62, 5.36, 12.61], [-2.52, 7.77, 12.98], [-0.47, 7.08, 13.35], [-2.5, 9.84, 13.53], [-0.48, 9.15, 13.9], [-3.58, 11.56, 14.26], [-5.64, 4.66, 14.63], [-3.6, 7.42, 14.82], [-1.55, 6.73, 15.19], [-2.52, 9.14, 15.55], [-0.47, 8.45, 15.92], [-2.5, 11.21, 16.1], [-4.55, 4.31, 16.47], [-3.58, 6.73, 16.84], [-5.64, 6.03, 17.21], [-3.6, 8.79, 17.39], [-1.55, 8.1, 17.76], [-2.52, 10.52, 18.12], [-4.53, 3.62, 18.49], [0.47, 3.31, 7.1], [-5.62, 8.82, 7.46], [1.55, 5.03, 7.83], [-4.53, 10.55, 8.2], [-6.57, 7.1, 8.38], [-4.55, 6.41, 8.75], [0.48, 2.62, 9.12], [-5.64, 8.13, 9.49], [0.47, 4.68, 9.67], [2.52, 3.99, 10.04], [-6.58, 6.4, 10.4], [3.6, 5.71, 10.77], [-6.57, 8.47, 10.96], [-4.55, 7.78, 11.32], [0.48, 3.99, 11.69], [-5.64, 9.5, 12.06], [0.47, 6.05, 12.24], [2.52, 5.36, 12.61], [-6.58, 7.77, 12.98], [-4.53, 7.08, 13.35], [1.57, 3.63, 13.53], [-4.55, 9.15, 13.9], [0.48, 5.36, 14.26], [2.5, 4.66, 14.63], [0.47, 1.22, 14.82], [-5.62, 6.73, 15.19], [1.55, 2.94, 15.55], [-4.53, 8.45, 15.92], [1.57, 5.0, 16.1], [-4.55, 10.52, 16.47], [-7.65, 6.73, 16.84], [2.5, 6.03, 17.21], [0.47, 2.59, 17.39], [-5.62, 8.1, 17.76], [1.55, 4.31, 18.12], [-4.53, 9.82, 18.49], [-3.6, 3.31, 7.1], [-1.55, 2.62, 7.46], [-2.52, 5.03, 7.83], [-0.47, 4.34, 8.2], [1.57, 7.1, 8.38], [3.58, 6.41, 8.75], [0.48, 8.82, 9.12], [-1.57, 1.92, 9.49], [-3.6, 4.68, 9.67], [-1.55, 3.99, 10.04], [1.55, 6.4, 10.4], [-0.47, 5.71, 10.77], [-2.5, 2.26, 10.96], [-0.48, 1.57, 11.32], [-3.58, 3.99, 11.69], [-1.57, 3.29, 12.06], [-3.6, 6.05, 12.24], [-1.55, 5.36, 12.61], [1.55, 7.77, 12.98], [-0.47, 0.88, 13.35], [-2.5, 3.63, 13.53], [-0.48, 2.94, 13.9], [-3.58, 5.36, 14.26], [-1.57, 4.66, 14.63], [0.47, 7.42, 14.82], [2.52, 6.73, 15.19], [-2.52, 2.94, 15.55], [-0.47, 2.25, 15.92], [-2.5, 5.0, 16.1], [-0.48, 4.31, 16.47], [0.48, 6.73, 16.84], [-1.57, 6.03, 17.21], [0.47, 8.79, 17.39], [-1.55, 1.89, 17.76], [-2.52, 4.31, 18.12], [-0.47, 3.62, 18.49], [-1.45, 4.44, 28.65], [-0.75, 7.53, 28.66], [-0.87, 1.14, 28.56], [0.07, 8.99, 28.66], [1.72, 4.64, 28.74], [-0.82, 5.88, 27.91], [-0.96, 2.78, 28.17], [-2.63, 3.52, 28.0], [0.19, 4.38, 28.3], [2.59, 5.9, 27.95], [0.98, 7.4, 26.83], [-2.39, 5.18, 27.3], [0.37, 3.13, 27.1], [2.89, 5.84, 26.24], [-1.05, 2.64, 26.23], [-1.1, 5.81, 26.19], [0.28, 4.8, 26.4], [-2.47, 3.66, 26.24], [-1.07, 1.17, 25.36], [-1.13, 7.32, 25.39], [1.52, 5.25, 25.39], [-3.78, 3.18, 25.38], [-1.09, 4.24, 25.37], [0.93, 2.67, 24.49], [1.57, 6.81, 24.5], [0.28, 7.84, 24.5], [-1.12, 4.23, 23.67], [-1.11, 7.33, 23.57], [-1.12, 1.13, 23.58], [-3.79, 3.18, 23.57], [1.56, 5.26, 23.62], [-1.09, 5.81, 22.75], [-1.13, 2.63, 22.81], [-2.5, 3.7, 22.69], [0.27, 4.72, 22.78], [2.97, 5.73, 22.68], [0.94, 7.2, 22.12], [-2.47, 5.3, 21.83], [0.23, 3.17, 21.9], [3.1, 5.51, 20.93], [-1.29, 2.55, 21.06], [-1.01, 5.88, 20.93], [0.33, 4.79, 21.02], [-2.52, 3.79, 20.84], [2.78, 7.12, 20.08], [-0.9, 7.48, 20.06], [1.61, 5.37, 20.09], [-3.82, 3.12, 20.05], [-1.03, 4.17, 20.04], [0.77, 2.32, 19.78], [1.63, 6.46, 18.74], [0.36, 7.86, 18.84], [-5.52, 7.55, 28.65], [-4.81, 10.64, 28.66], [-4.94, 4.24, 28.56], [-3.99, 12.09, 28.66], [-2.35, 7.74, 28.74], [-4.89, 8.98, 27.91], [-5.03, 5.88, 28.17], [-6.7, 6.63, 28.0], [-3.88, 7.48, 28.3], [-1.47, 9.0, 27.95], [-3.09, 10.51, 26.83], [-6.46, 8.28, 27.3], [-3.7, 6.23, 27.1], [-1.18, 8.94, 26.24], [-5.12, 5.74, 26.23], [-5.17, 8.91, 26.19], [-3.79, 7.9, 26.4], [-6.54, 6.76, 26.24], [-5.13, 4.28, 25.36], [-5.2, 10.42, 25.39], [-2.54, 8.35, 25.39], [-7.85, 6.28, 25.38], [-5.15, 7.34, 25.37], [-3.14, 5.77, 24.49], [-2.5, 9.91, 24.5], [-3.78, 10.94, 24.5], [-5.13, 7.32, 23.67], [-5.2, 10.4, 23.63], [-5.16, 4.28, 23.59], [-7.88, 6.28, 23.64], [-2.51, 8.38, 23.61], [-5.2, 8.92, 22.81], [-5.19, 5.76, 22.73], [-6.57, 6.79, 22.83], [-3.79, 7.93, 22.71], [-1.13, 8.92, 22.69], [-3.19, 10.55, 22.22], [-6.6, 8.32, 22.0], [-3.76, 6.34, 21.98], [-1.25, 9.09, 20.99], [-5.03, 5.89, 20.88], [-5.25, 8.86, 21.04], [-3.83, 7.8, 20.92], [-6.54, 6.73, 21.05], [-5.03, 4.4, 19.96], [-5.46, 10.2, 19.99], [-2.4, 8.26, 19.98], [-7.84, 6.27, 20.07], [-5.26, 7.42, 19.99], [-3.05, 6.14, 19.59], [-2.49, 9.9, 20.1], [-3.83, 10.78, 19.83]], "relaxed_positions_A": [[-3.6, 9.52, 7.1], [-1.55, 8.82, 7.46], [-6.58, 5.03, 7.83], [-4.53, 4.34, 8.2], [-2.5, 7.1, 8.38], [-0.48, 6.41, 8.75], [-3.58, 8.82, 9.12], [-1.57, 8.13, 9.49], [-3.6, 10.89, 9.67], [-1.55, 10.19, 10.04], [-2.52, 6.4, 10.4], [-4.53, 5.71, 10.77], [-2.5, 8.47, 10.96], [-0.48, 7.78, 11.32], [-3.58, 10.19, 11.69], [-1.57, 9.5, 12.06], [-7.67, 6.05, 12.24], [-5.62, 5.36, 12.61], [-2.52, 7.77, 12.98], [-0.47, 7.08, 13.35], [-2.5, 9.84, 13.55], [-0.49, 9.14, 13.91], [-3.56, 11.59, 14.26], [-5.64, 4.68, 14.66], [-3.59, 7.44, 14.81], [-1.54, 6.75, 15.19], [-2.52, 9.15, 15.59], [-0.48, 8.44, 15.93], [-2.48, 11.24, 16.16], [-4.54, 4.32, 16.48], [-3.55, 6.72, 16.76], [-5.55, 6.05, 17.27], [-3.64, 8.79, 17.49], [-1.6, 7.99, 17.81], [-2.44, 10.44, 18.11], [-4.26, 3.56, 18.58], [0.47, 3.31, 7.1], [-5.62, 8.82, 7.46], [1.55, 5.03, 7.83], [-4.53, 10.55, 8.2], [-6.57, 7.1, 8.38], [-4.55, 6.41, 8.75], [0.48, 2.62, 9.12], [-5.64, 8.13, 9.49], [0.47, 4.68, 9.67], [2.52, 3.99, 10.04], [-6.58, 6.4, 10.4], [3.6, 5.71, 10.77], [-6.57, 8.47, 10.96], [-4.55, 7.78, 11.32], [0.48, 3.99, 11.69], [-5.64, 9.5, 12.06], [0.47, 6.05, 12.24], [2.52, 5.36, 12.61], [-6.58, 7.77, 12.98], [-4.53, 7.08, 13.35], [1.59, 3.64, 13.54], [-4.54, 9.16, 13.91], [0.52, 5.37, 14.24], [2.52, 4.68, 14.63], [0.49, 1.24, 14.82], [-5.61, 6.75, 15.19], [1.57, 2.96, 15.57], [-4.52, 8.46, 15.94], [1.61, 5.04, 16.1], [-4.51, 10.56, 16.43], [-7.59, 6.75, 16.84], [2.55, 6.02, 17.29], [0.46, 2.66, 17.41], [-5.55, 8.04, 17.77], [1.57, 4.39, 18.03], [-4.61, 9.97, 18.43], [-3.6, 3.31, 7.1], [-1.55, 2.62, 7.46], [-2.52, 5.03, 7.83], [-0.47, 4.34, 8.2], [1.57, 7.1, 8.38], [3.58, 6.41, 8.75], [0.48, 8.82, 9.12], [-1.57, 1.92, 9.49], [-3.6, 4.68, 9.67], [-1.55, 3.99, 10.04], [1.55, 6.4, 10.4], [-0.47, 5.71, 10.77], [-2.5, 2.26, 10.96], [-0.48, 1.57, 11.32], [-3.58, 3.99, 11.69], [-1.57, 3.29, 12.06], [-3.6, 6.05, 12.24], [-1.55, 5.36, 12.61], [1.55, 7.77, 12.98], [-0.47, 0.88, 13.35], [-2.5, 3.64, 13.52], [-0.47, 2.95, 13.89], [-3.59, 5.36, 14.26], [-1.56, 4.68, 14.6], [0.48, 7.42, 14.82], [2.54, 6.75, 15.22], [-2.5, 2.94, 15.52], [-0.44, 2.27, 15.94], [-2.49, 5.02, 16.05], [-0.42, 4.38, 16.36], [0.48, 6.73, 16.85], [-1.58, 6.0, 17.25], [0.49, 8.79, 17.34], [-1.5, 1.79, 17.79], [-2.38, 4.21, 17.81], [-0.6, 3.72, 18.36], [-1.55, 4.35, 28.62], [-0.85, 7.44, 28.64], [-0.97, 1.05, 28.53], [-0.03, 8.9, 28.63], [1.62, 4.55, 28.72], [-0.92, 5.79, 27.88], [-1.06, 2.69, 28.15], [-2.73, 3.43, 27.98], [0.09, 4.29, 28.27], [2.49, 5.81, 27.92], [0.88, 7.31, 26.81], [-2.49, 5.09, 27.27], [0.27, 3.04, 27.07], [2.79, 5.75, 26.22], [-1.15, 2.55, 26.2], [-1.21, 5.72, 26.16], [0.18, 4.71, 26.37], [-2.57, 3.57, 26.21], [-1.17, 1.08, 25.33], [-1.23, 7.23, 25.36], [1.42, 5.16, 25.36], [-3.89, 3.08, 25.35], [-1.19, 4.14, 25.34], [0.82, 2.58, 24.47], [1.47, 6.72, 24.47], [0.18, 7.75, 24.47], [-1.19, 4.14, 23.66], [-1.23, 7.24, 23.55], [-1.22, 1.04, 23.55], [-3.9, 3.09, 23.57], [1.46, 5.19, 23.58], [-1.2, 5.72, 22.75], [-1.24, 2.56, 22.78], [-2.6, 3.67, 22.77], [0.18, 4.66, 22.75], [2.87, 5.65, 22.65], [0.85, 7.18, 22.07], [-2.56, 5.18, 21.81], [0.15, 3.09, 21.9], [2.98, 5.5, 20.92], [-1.29, 2.47, 21.01], [-1.11, 5.75, 20.91], [0.21, 4.65, 20.96], [-2.62, 3.56, 20.98], [2.79, 7.12, 20.09], [-1.02, 7.35, 20.07], [1.49, 5.19, 20.02], [-3.94, 2.9, 20.2], [-1.22, 4.08, 19.99], [0.74, 2.42, 19.72], [1.58, 6.45, 18.77], [0.25, 7.89, 18.86], [-5.62, 7.46, 28.62], [-4.92, 10.54, 28.64], [-5.04, 4.15, 28.53], [-4.1, 12.0, 28.63], [-2.45, 7.65, 28.72], [-4.99, 8.89, 27.88], [-5.13, 5.79, 28.15], [-6.8, 6.54, 27.98], [-3.98, 7.39, 28.27], [-1.58, 8.91, 27.92], [-3.19, 10.41, 26.81], [-6.56, 8.19, 27.27], [-3.8, 6.14, 27.07], [-1.28, 8.85, 26.22], [-5.22, 5.65, 26.2], [-5.27, 8.82, 26.16], [-3.89, 7.81, 26.37], [-6.64, 6.67, 26.21], [-5.24, 4.19, 25.33], [-5.3, 10.33, 25.36], [-2.64, 8.26, 25.36], [-7.95, 6.19, 25.35], [-5.26, 7.25, 25.34], [-3.24, 5.68, 24.47], [-2.6, 9.82, 24.47], [-3.89, 10.85, 24.47], [-5.23, 7.23, 23.65], [-5.29, 10.32, 23.59], [-5.27, 4.19, 23.56], [-7.96, 6.19, 23.6], [-2.64, 8.29, 23.59], [-5.29, 8.82, 22.79], [-5.27, 5.68, 22.72], [-6.66, 6.72, 22.78], [-3.89, 7.82, 22.66], [-1.27, 8.83, 22.68], [-3.28, 10.43, 22.18], [-6.68, 8.26, 21.97], [-3.85, 6.22, 21.92], [-1.38, 8.93, 20.99], [-5.16, 5.77, 20.87], [-5.3, 8.74, 21.0], [-3.92, 7.64, 20.84], [-6.62, 6.73, 20.99], [-5.09, 4.22, 20.0], [-5.43, 10.17, 20.0], [-2.52, 8.09, 19.95], [-7.94, 6.26, 20.07], [-5.34, 7.3, 19.92], [-3.17, 5.81, 19.52], [-2.58, 9.76, 20.0], [-3.83, 10.81, 19.79]], "largest_force_eV_per_A": 0.032}, "notes_on_the_results": {"warnings": ["Of FeB's 54 moments, 1 collapsed in the joined cell. No other order was tried, and the values belong to those states."]}, "run_times": ["structure search with the learned potential PET-MAD and D3 (212 atoms): 884 s on 16 vCPUs (AMD EPYC).", "r²SCAN+rVV10 relaxation of a slab in our DFT code, 4 runs (212 atoms): 1,724 to 5,797 s each on 16 vCPUs (AMD EPYC).", "r²SCAN+rVV10 relaxation of a slab in our DFT code, 7 runs (104 to 212 atoms): 67 to 1,949 s each on 16 vCPUs (AMD EPYC, Intel Xeon).", "r²SCAN+rVV10 single point of a slab in our DFT code, 3 runs (212 atoms): 335 to 662 s each on 60 vCPUs (Intel Xeon).", "r²SCAN+rVV10 single point of a slab in our DFT code, 5 runs (104 to 108 atoms): 38 to 144 s each on 16 vCPUs (AMD EPYC, Intel Xeon)."]}